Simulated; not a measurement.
{"formula": "Au6Zn12Ga", "space_group": "R-3", "property": "plasma frequency and Fermi velocity", "method": {"name": "r²SCAN", "program": "The DFT code and BoltzTraP2 26.3.1", "known_error": "In our tests on 28 metals, its plasma frequencies missed the measured ones by 13% in the median and were mostly too high, most of all in the magnets Fe and FeSn, at 1.7 and 2.6 times the measured."}, "notes": ["BoltzTraP2 interpolated the bands from 926 irreducible k-points. The sums over the Fermi surface are at 300 K, without spin–orbit coupling. The plasma frequency is Drude's, unscreened. All electrons are taken to have one mean free path λ, which isn't calculated. Correlations that make electrons heavier are left out."], "values": {"plasma_frequency_eV": 4.95, "rms_fermi_velocity_1e5_m_per_s": 8.21, "resistivity_times_mean_free_path_1e-16_ohm_m2": 17.6, "lowest_plasma_frequency_eV": 4.54, "highest_plasma_frequency_eV": 5.67, "resistivity_times_mean_free_path_along_best_axis_1e-16_ohm_m2": 14.2, "resistivity_times_mean_free_path_along_worst_axis_1e-16_ohm_m2": 20.0}, "structure": {"cell": {"a": 9.237, "c": 12.34}, "sites": [["Au", "18f", 0.024, 0.4262, 0.7223], ["Zn", "18f", 0.0603, 0.8361, 0.4165], ["Zn", "18f", 0.075, 0.1836, 0.7882], ["Ga", "3a", 0, 0, 0]], "relaxed_in": "r²SCAN", "starting_structure": "a calculated one from the Alexandria database"}, "ground_state": {"method": "r²SCAN", "program": "dft", "energy_above_hull_meV_per_atom": 47, "magnetic_order": "none"}, "notes_on_the_results": {"notes": ["The plasma frequency is 4.54 eV in the ab plane and 5.67 along c, with a root mean square of 4.95. On their own k-mesh, these sums have 0.22 states per eV and atom at the Fermi level.", "The resistivity times λ is 20.0 × 10⁻¹⁶ Ω m² in the ab plane and 14.2 along c, with a harmonic mean of 17.6."]}, "run_times": {"this_property": ["r²SCAN single point with band energies, 8 runs (19 atoms, 175 k-points): from 14 s (bands at 46 k-points) to 2.2 min (bands at 463 k-points) on 16 vCPUs (Intel Xeon), summing to 9.7 min.", "BoltzTraP2, band interpolation and Boltzmann transport, 4 runs (19 atoms, 10 bands): from 5 s (46 irreducible k-points) to 14 s (926 irreducible k-points) on 4 vCPUs (AMD EPYC), summing to 39 s.", "Together these used 2.6 vCPU-hours."]}}